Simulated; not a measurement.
{"series": "HCOOH* → COOH* + H* on Ir(111)", "what_changes": "the layer that covers the face", "about": "These values are gathered from the members' own records, and the series may have further members that aren't given here. A pair of members is compared in the methods that have both. The methods disagree on it if two put it in opposite orders, each by more than any stated margin, and it's otherwise too close to tell if one is within that margin. Signs are counted likewise. A percentage is null where the mean size is within the margin. Agreement between methods doesn't show that they're right.", "quantities": [{"quantity": "the top above the free molecule, in eV", "methods_and_checks": ["Plane-wave PAW DFT. rev-vdW-DF2 made the structures and vibrations, from starts that learned potentials proposed, and r²SCAN+rVV10, optB88-vdW and RPBE are single points on those structures. optB88-vdW is close kin to rev-vdW-DF2, so their agreement shows little. RPBE has no dispersion, so it binds large fragments too weakly, to the slab and to each other. A star marks what is adsorbed. Energies are electronic, with no zero-point energy unless they say so. PET-MAD ran with D3 dispersion. A covered cell keeps its whole layer, and no barrier to getting through that is counted. Against 15 barriers of small molecules on Ru, Rh, Ir and NiAl, derived from measurements (three are those of functionals that match molecular beams, one of them RPBE), the mean absolute error was 0.41 eV (46% of the mean size) in rev-vdW-DF2, 0.50 (55%) in r²SCAN+rVV10, 0.35 (39%) in optB88-vdW and 0.16 (18%) in RPBE. On average rev-vdW-DF2 put the 7 from the gas 0.56 eV (77%) too low, the 5 splittings on the surface 0.29 eV (31%) too low and the 3 recombinations 0.28 eV (22%) too high. In rev-vdW-DF2, 29 differences between them of over 0.2 eV (0.87 on average) were 58% off, and 86% had the right sign. So rev-vdW-DF2 missed our pass mark (0.2 eV and 25%, with differences under 50% off and 85% right in sign). RPBE met it. Trends between faces are barely tested. No measured case had a halogen, a precursor or a large ligand, or was on Mo or a silicide. That check is of clean faces. Among spectators only two values were checked, water's binding among O on Ru and CO's barrier to burning among O on Rh (with 0.44 of a layer, against the measured 0.5), and the mean absolute error was 0.18 eV (20% of the mean size) in rev-vdW-DF2, 0.33 (37%) in r²SCAN+rVV10, 0.18 (21%) in optB88-vdW and 0.27 (30%) in RPBE. These are too few for a pass."], "members": [{"member": "none", "rev-vdW-DF2": -0.09, "r²SCAN+rVV10": -0.31, "optB88-vdW": -0.05, "RPBE": 0.76}, {"member": "(EtCp)*, 2 in the cell, or 1.2 a nm² (EtCp is ethylcyclopentadienyl, C7H9)", "note": "Its own record lists doubts.", "rev-vdW-DF2": -0.06, "r²SCAN+rVV10": -0.27, "optB88-vdW": -0.05, "RPBE": 0.84}, {"member": "(Cp)*, 3 in the cell, or 1.9 a nm² (Cp is cyclopentadienyl, C5H5)", "note": "Its own record lists doubts. ", "rev-vdW-DF2": -0.12, "r²SCAN+rVV10": -0.32, "optB88-vdW": -0.12, "RPBE": 0.61}, {"member": "(EtCp)*, 3 in the cell, or 1.9 a nm² (EtCp is ethylcyclopentadienyl, C7H9)", "note": "Its own record lists doubts.", "rev-vdW-DF2": -0.06, "r²SCAN+rVV10": -0.28, "optB88-vdW": -0.1, "RPBE": 0.98}, {"member": "(MeCp)*, 3 in the cell, or 1.9 a nm² (MeCp is methylcyclopentadienyl, C6H7)", "note": "Its own record lists doubts.", "rev-vdW-DF2": -0.25, "r²SCAN+rVV10": -0.5, "optB88-vdW": -0.26, "RPBE": 0.86}, {"member": "acac*, 3 in the cell, or 1.9 a nm² (acac is acetylacetonate, C5H7O2)", "note": "Its own record lists doubts.", "rev-vdW-DF2": -0.29, "r²SCAN+rVV10": -0.53, "optB88-vdW": -0.27, "RPBE": 0.91}, {"member": "hfac*, 3 in the cell, or 1.9 a nm² (hfac is hexafluoroacetylacetonate, C5HO2F6)", "note": "Its own record lists doubts.", "rev-vdW-DF2": -0.06, "r²SCAN+rVV10": -0.35, "optB88-vdW": -0.07, "RPBE": 1.04}, {"member": "Me-amd*, 4 in the cell, or 2.5 a nm² (Me-amd is N,N'-dimethylacetamidinate, C4H9N2)", "note": "Its own record lists doubts.", "rev-vdW-DF2": -0.16, "r²SCAN+rVV10": -0.33, "optB88-vdW": -0.2, "RPBE": 0.63}, {"member": "CH2CHCH2*, 3 in the cell, or 2.9 a nm²", "note": "Its own record lists doubts.", "rev-vdW-DF2": 0.02, "r²SCAN+rVV10": -0.16, "optB88-vdW": 0.1, "RPBE": 1.41}, {"member": "PF3*, 3 in the cell, or 2.9 a nm²", "note": "Its own record lists doubts.", "rev-vdW-DF2": -0.15, "r²SCAN+rVV10": -0.36, "optB88-vdW": -0.16, "RPBE": 0.77}, {"member": "acac*, 5 in the cell, or 3.1 a nm² (acac is acetylacetonate, C5H7O2)", "note": "Its own record lists doubts. ", "r²SCAN+rVV10": -0.31, "optB88-vdW": 0.18, "RPBE": 1.86}, {"member": "CO*, 4 in the cell, or 3.9 a nm²", "note": "Its own record lists doubts.", "rev-vdW-DF2": 0.1, "r²SCAN+rVV10": -0.18, "optB88-vdW": 0.14, "RPBE": 1.11}, {"member": "CO*, 8 in the cell, or 7.8 a nm²", "note": "The saddle's mode hardly changes the reacting C–H distance, so it's mainly another motion, such as a turn, a slide or an approach to the slab. Its own record lists doubts. ", "rev-vdW-DF2": 0.24, "optB88-vdW": 0.25, "RPBE": 1.54}, {"member": "Cl*, 8 in the cell, or 7.8 a nm²", "note": "Its own record lists doubts. ", "rev-vdW-DF2": 0.33, "r²SCAN+rVV10": 0.13, "optB88-vdW": 0.28, "RPBE": 1.48}, {"member": "F*, 12 in the cell, or 11.6 a nm²", "note": "Its own record lists doubts.", "rev-vdW-DF2": -0.89, "r²SCAN+rVV10": -1.23, "optB88-vdW": -0.89, "RPBE": 0.16}]}]}